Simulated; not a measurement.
{"formula": "BiB3O6", "space_group": "Pca2_1", "property": "vacancy", "of": {"defect": "O vacancy", "site": ["O", "4a", 0.2116, 0.3093, 0.5374], "charge": 0}, "method": {"name": "r²SCAN supercell, relaxed in a fixed cell", "program": "dft", "known_error": "In 25 pure metals the vacancy's energy was 0.3 eV from the measured one on average and up to 1.1 eV off, and O's in twelve oxides 0.8 eV and up to 1.9; no alloy or metallic compound was checked, and of magnetic compounds only two oxides, whose O vacancies were 0.3 and 0.9 eV too high."}, "notes": ["It is in a supercell of 160 atoms that repeats every 8.9 Å.", "In the compound the chemical potential of O is at most its element's, and wherever it is lower, the vacancy costs less by as much.", "Only the neutral defect was calculated, though in a crystal with a gap a charged one may cost less.", "An element's sites are numbered in the order in which the structure lists them.", "The values leave out spin–orbit coupling.", "The remaining notes are on the crystal's structure and ground state.", "With spin–orbit coupling a gap in r²SCAN is usually too narrow, so it needn't be nearer the real one than the gap without."], "values": {"formation_energy_with_its_atom_put_in_its_element_eV": 5.18, "the_same_with_no_atom_moved_eV": 5.59, "element_as": "O₂ molecules", "change_of_net_moment_muB": 0.0}, "structure": {"cell": {"a": 18.464, "b": 4.461, "c": 4.288}, "sites": [["Bi", "4a", 0.1622, 0.1548, 0], ["B", "4a", 0.0016, 0.8245, 0.0808], ["B", "4a", 0.0723, 0.6717, 0.5529], ["B", "4a", 0.2128, 0.634, 0.5298], ["O", "4a", 0.0181, 0.8722, 0.7263], ["O", "4a", 0.0602, 0.3617, 0.628], ["O", "4a", 0.0679, 0.7365, 0.2231], ["O", "4a", 0.1458, 0.7572, 0.6621], ["O", "4a", 0.2116, 0.3093, 0.5374], ["O", "4a", 0.2244, 0.7466, 0.2114]], "relaxed_in": "r²SCAN", "starting_structure": "a calculated one from the Materials Project"}, "ground_state": {"method": "r²SCAN", "program": "dft", "energy_above_hull_meV_per_atom": 0, "magnetic_order": "none"}, "notes_on_the_results": {"notes": ["Of the sites that DFT relaxed, the cheapest is O5.", "Relaxing moves the nearest atom, B, by 0.37 Å outwards. The distances that shorten by 0.4 Å or more, to under 3.6 Å, are 1 Bi–Bi from 3.89 to 3.37 Å and 1 B–O from 3.01 to 2.55 Å.", "The crystal's gap in r²SCAN is 4.51 eV, and the vacancy leaves 2.0 electrons in it, about 2.1 eV above the valence band.", "A learned potential (PET-OMat) gave DFT its first guesses, and found no other low minimum by pushing the atoms around this vacancy. From the undistorted crystal, DFT reached the same energy. Also relaxed: O6, 0.76 eV higher (its largest move is Bi's 0.63 Å, its shortest new contact is B–Bi at 2.71 Å and its highest filled level lies about 1.8 eV above the valence band); O4, 0.83 eV higher (its largest move is Bi's 0.53 Å, its shortest new contact is B–Bi at 2.66 Å and its highest filled level lies about 1.9 eV above the valence band); O3 from the undistorted crystal, 1.07 eV higher (its largest move is B's 0.33 Å, its shortest new contact is B–B at 1.93 Å and its highest filled level lies about 0.9 eV above the valence band); O2 from the undistorted crystal, 1.29 eV higher; O3 from its first guess, 1.44 eV higher; O2 from its first guess, 1.55 eV higher; O1 from the undistorted crystal, 1.76 eV higher; O1 from its first guess, 2.89 eV higher.", "The remaining notes are on the crystal's structure and ground state.", "Without spin–orbit coupling, a wide gap in r²SCAN of an oxide of Bi is typically within about 10% of the measured edge of absorption."]}, "run_times": {"this_property": ["Choice of a supercell: 1 s on 16 vCPUs (AMD EPYC).", "The learned potential PET-OMat, relaxations of a supercell with a vacancy (159 atoms, 6 defect positions): 3.5 min on 16 vCPUs (Intel Xeon).", "r²SCAN relaxation in a fixed cell, 14 runs (9 k-points): from 63 s (159 atoms, 9 steps) to 4.9 min (159 atoms, 15 steps) on 16 vCPUs, summing to 38 min.", "r²SCAN single point, 34 runs: from 19 s (40 atoms, 72 k-points) to 3.9 min (159 atoms, 9 k-points, spin-polarised) on 16 vCPUs, summing to 57 min.", "r²SCAN single point (40 atoms, 36 k-points): 28 s on 4 vCPUs (Intel Xeon).", "Together these used 26 vCPU-hours.", "Its runs, timed or not, include those on the perfect crystal, but not any shared ones behind its element's energy."]}}